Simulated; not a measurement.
{"formula": "Cs3Na2LaF9", "space_group": "P-3m1", "property": "relaxed structure and formation energy", "method": {"name": "r²SCAN", "program": "dft", "known_error": "On oxides and halides in our tests, it missed measured formation enthalpies by 0.07 eV per atom and volumes by 1% on average. Its competing phases and elements may have used any of our builds. Put on one zero, their energies agreed within 0.13 meV per atom in nine of ten, but about one magnetic run in fifty ended in another state."}, "notes": ["A learned potential took the relaxation's first steps, and DFT finished it. No distortion of lower symmetry was looked for, except any that an order of spins or orbitals brings, so the crystal may be unstable against one.", "The hull is built from a list of measured and predicted phases of these elements, in the same method. Most of those were relaxed by a learned potential and then loosely by DFT, which in a few left the potential's cell as it was.", "The states at the Fermi level are averaged over about 0.1 eV.", "A label such as Cs1 counts that element's sites, in the structure's order.", "The formation energy is relative to bcc Cs, bcc Na, double hcp La and F₂ molecules.", "Our list of phases has no other structure of this formula, so none was compared.", "r²SCAN can give a metal moments that are too large, or that the real one lacks, and can choose the wrong order."], "caution": "Some of these results are doubtful; see the notes after them.", "structure": {"cell": {"a": 6.43, "c": 8.1}, "sites": [["Cs", "1a", 0, 0, 0], ["Cs", "2d", "1/3", "2/3", 0.3084], ["Na", "2d", "1/3", "2/3", 0.8271], ["La", "1b", 0, 0, 0.5], ["F", "3e", 0.5, 0, 0], ["F", "6i", 0.1665, 0.8335, 0.6707]], "relaxed_in": "r²SCAN", "before_relaxation": {"source": "a calculated one from the Alexandria database", "space_group": "P-3m1", "cell": {"a": 6.539, "c": 8.242}, "sites": [["Cs", "1a", 0, 0, 0], ["Cs", "2d", "1/3", "2/3", 0.3011], ["Na", "2d", "1/3", "2/3", 0.8257], ["La", "1b", 0, 0, 0.5], ["F", "3e", 0.5, 0, 0], ["F", "6i", 0.1643, 0.8357, 0.6677]]}}, "values": {"formation_energy_eV_per_atom": -3.121, "energy_above_hull_meV_per_atom": 55, "cohesive_energy_eV_per_atom": 4.19, "band_gap_eV": 0.0, "states_at_fermi_level_per_eV_per_atom": 0.47, "unenhanced_sommerfeld_coefficient_mJ_per_K2_per_mol_of_atoms": 1.1, "density_g_per_cm3": 4.32, "volume_Å3_per_atom": 19.34, "magnetic_order": "ferromagnetic", "kind_of_order_is_decided_in_this_method": false, "net_moment_μB_per_formula_unit": 1.0, "dimensions_of_bonding": 3, "is_polar": false, "nearest_neighbours_Å": {"Na–F": 2.25, "La–F": 2.31, "Cs–F": 3.11}, "neighbours": {"Cs1": "12 F (6 at 3.22 and 6 at 3.25 Å) [CsF₁₂ cuboctahedron]", "Cs2": "12 F (3 at 3.11, 6 at 3.22 and 3 at 3.47 Å) [CsF₁₂ cuboctahedron]", "Na": "6 F (3 at 2.25 and 3 at 2.33 Å) [NaF₆ octahedron]", "La": "6 F at 2.31 Å [LaF₆ octahedron]", "F1": "2 Na at 2.33 Å (180° apart) and 4 Cs (2 at 3.11 and 2 at 3.22 Å)", "F2": "1 Na at 2.25 Å, 1 La at 2.31 Å and 4 Cs (2 at 3.22, 1 at 3.25 and 1 at 3.47 Å)"}, "shortest_distances_of_other_pairs_Å": {"Cs–Na": 3.87}, "lowest_mixture_of_other_formulas": [{"formula": "Cs2LaF5", "space_group": "Pnma", "share_of_atoms": 0.533, "formation_energy_eV_per_atom": -3.711, "structure_is_from": "Alexandria"}, {"formula": "NaF", "space_group": "Fm-3m", "share_of_atoms": 0.267, "formation_energy_eV_per_atom": -2.951, "structure_is_from": "the Materials Project"}, {"formula": "CsF2", "space_group": "I4/mmm", "share_of_atoms": 0.2, "formation_energy_eV_per_atom": -2.049, "structure_is_from": "Alexandria"}], "energy_above_that_mixture_meV_per_atom": 55}, "notes_on_the_results": {"notes": ["Through its 6 F, Na shares corners with 3 Na (Na–F–Na 180°) and 3 La. Through its 6 F, La shares corners with 6 Na. That count leaves out Cs.", "The magnetic order is undecided, since the lowest states are too close to rank with confidence.", "A distortion to a lower symmetry strains the crystal by up to 1.3% and shifts atoms by up to 0.03 Å, which is averaged out in the structure that is given.", "Its Fermi level lies about 0.2 eV below a gap of about 7.3 eV, with 1 hole between them for every 15 atoms. The crystal's carriers and moments are those of holes in its anions' p bands. A functional without exact exchange spreads such holes too far, and so can a hybrid on the same symmetric structure. A real crystal would probably trap them, on single anions or in bonds between two, and not be a magnetic metal."]}, "run_times": {"relaxation_and_ground_state": ["The learned potential PET-MAD, first guess at the structure, which DFT may not use (15 atoms): 13 s on 4 vCPUs (Intel Xeon).", "r²SCAN single point, 4 runs (15 atoms): from 6 s (100 k-points, light settings) to 13 s (144 k-points, spin-polarised, light settings) on 4 vCPUs (AMD EPYC), summing to 39 s.", "r²SCAN single point, 11 runs (spin-polarised): from 14 s (30 atoms, 50 k-points, light settings) to 4.0 min (30 atoms, 72 k-points, light settings) on 16 vCPUs (Intel Xeon), summing to 14 min.", "r²SCAN relaxation, 6 runs (spin-polarised): from 24 s (15 atoms, 144 k-points, 6 steps) to 2.2 min (30 atoms, 72 k-points, 5 steps) on 16 vCPUs (Intel Xeon), summing to 8.0 min.", "r²SCAN single point with band energies, 2 runs (15 atoms, 320 k-points, spin-polarised): 75 s (bands at 36 k-points) and 2.3 min (bands at 226 k-points) on 16 vCPUs (Intel Xeon).", "Together these used 6.7 vCPU-hours."]}}